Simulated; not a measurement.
{"material": "HfO2 with Y on 12.5% of the cation sites and Mo on 6.25% of the cation sites, stress-free", "wanted": "its permittivity, stiffness and piezoelectric constants", "series": ["Fluorite oxides with 4 Y on cation sites and 2 Mo on cation sites, in a cell of 32 formula units, stress-free: the host changes", "HfO2 with 4 X on cation sites and 2 Mo on cation sites, in a cell of 32 formula units, stress-free: the element X changes", "HfO2 with 2n Y on cation sites and n Mo on cation sites, in a cell of 32 formula units, stress-free: the number n changes"], "method": "Plane-wave PAW DFT in our DFT code, at 0 K, in a neutral periodic cell of 32 formula units, Hf26Y4Mo2O64, with a smooth cutoff centred at 570 eV (510 in HSE06). Structures were searched with the learned potential PET-MAD, and relaxed on the forces of r²SCAN+rVV10. The cations are in one fixed quasi-random arrangement. The search for the tetragonal phase leans against forms in which Hf and Zr lose their eighth bond, so such a form can lie lower. The cell's edges are relaxed and its angles held, but for the monoclinic one. Values in r²SCAN, PBEsol, LDA and HSE06 are each relaxed again in that functional, on its own lattice. Gaps are between the last filled and the first empty level on four k-points that include Γ, after a search for lower electronic states. Optical permittivities and Born charges are by perturbation theory, on k-points that our DFT code refines. The ions' harmonic response, the stiffness and the Berry phases are by finite differences on the k-point (¼, ¼, ¼), and in HSE06 on those four points.", "definitions": "Permittivities are relative and at fixed strain, stiffnesses are at fixed field, and piezoelectric constants are the proper ones. All are those of one domain, with no part from moving walls, hopping defects or a change of phase. Axes 1, 2 and 3 are x, y and z, which lie along or near each cell's a, b and c. In the polar phase a is the long axis, and c points along the polarisation as counted from the fluorite structure. The tetragonal phase has a cell like the fluorite's, and its fourfold axis is that of its largest shift, which is usually a. d33f is along c, with the plane across it clamped. A mean is a third of the trace. The effective polar frequency is that at which one vibration with all the Born charges' strength would give the ions' part of the permittivity. The shifts are means along axis 3, for a field or a strain along it, and linearity is tested only there. Coordinations are Hoppe's effective ones.", "known_errors": ["Mean errors of r²SCAN+rVV10 against measurements at room temperature, with marks that were set beforehand: monoclinic and polar fluorites' static permittivity, 17% on 4 values (mark 25%); bulk yttria-stabilised zirconia's static permittivity, 21% on 4 values (mark 20%) and 44% on 1 change with doping, which misses; doped tetragonal and cubic films' static permittivity, 41% on 6 values (mark 25%), which misses; yttria-stabilised zirconia's optical permittivity, 9% on 1 value (mark 10%).", "For HfO2 and its alloys alone, the sizes were off by these amounts: static permittivity −31 to +145% (8 values).", "For ZrO2 and its alloys alone, the sizes were off by these amounts: static permittivity −11 to +27% (6 values); optical permittivity +9% (1 value).", "Laboratories differ by up to about half on these permittivities. Stiffnesses, piezoelectric constants, strained films and uncompensated vacancies weren't checked against measurements.", "Against denser k-meshes, in one or two doped cells, the semilocal permittivities, stiffnesses and e33 moved by 0.2% at most, and the shears' e by under 2%, but the one k-point splits tetragonal HfO2's two equal principal values by up to 6%.", "In 16 polar cells VASP, along our DFT code's patterns of shifts, differed on average by 2.9% in the ions' part of ε33, 3.7% in e33 and 0.6% in C33.", "In 3 doped hafnias, the standard deviation between two or three quasi-random arrangements was 0 to 2% in the monoclinic phase's mean static permittivity, 1 to 5% in the polar one's, 18 to 39% in the tetragonal one's and 7 to 43% in e33.", "In 5 doped zirconias, the standard deviation between two or three quasi-random arrangements was 0 to 1% in the monoclinic phase's mean static permittivity, 1 to 10% in the polar one's, 2 to 7% in the tetragonal one's and 3 to 32% in e33."], "doubts": ["Some of these results are doubtful; see the notes after them."], "phases": {"polar orthorhombic (Pca2₁)": {"mean_static_permittivity": {"r²SCAN+rVV10": 22.9, "r²SCAN": 23.7, "PBEsol": 24.4, "LDA": 23.1, "HSE06": 23.0}, "static_permittivity_11_22_33": {"r²SCAN+rVV10": [19.1, 25.3, 24.2], "r²SCAN": [19.4, 26.5, 25.2], "PBEsol": [20.5, 27.4, 25.2], "LDA": [19.8, 25.8, 23.5], "HSE06": [18.5, 25.4, 24.9]}, "mean_optical_permittivity": {"r²SCAN+rVV10": 4.87, "r²SCAN": 4.82, "PBEsol": 5.31, "LDA": 5.36, "HSE06": 4.47}, "e33_C_per_m2": {"r²SCAN+rVV10": -1.67, "r²SCAN": -1.6, "PBEsol": -1.59, "LDA": -1.71, "HSE06": -1.65}, "e31_C_per_m2": {"r²SCAN+rVV10": -2.09, "r²SCAN": -2.45, "PBEsol": -2.04, "LDA": -1.67, "HSE06": -2.62}, "e32_C_per_m2": {"r²SCAN+rVV10": -1.63, "r²SCAN": -1.64, "PBEsol": -1.58, "LDA": -1.54, "HSE06": -1.6}, "e15_C_per_m2": {"r²SCAN+rVV10": -0.31, "r²SCAN": -0.38, "PBEsol": -0.31, "LDA": -0.22, "HSE06": -0.42}, "e24_C_per_m2": {"r²SCAN+rVV10": 0.64, "r²SCAN": 0.58, "PBEsol": 0.66, "LDA": 0.73, "HSE06": 0.46}, "d33_pm_per_V": {"r²SCAN+rVV10": -2.7, "r²SCAN": -2.3, "PBEsol": -2.6, "LDA": -3.1, "HSE06": -2.6}, "d31_pm_per_V": {"r²SCAN+rVV10": -5.0, "r²SCAN": -7.4, "PBEsol": -5.1, "LDA": -2.9, "HSE06": -9.1}, "d32_pm_per_V": {"r²SCAN+rVV10": -1.9, "r²SCAN": -1.6, "PBEsol": -1.9, "LDA": -2.0, "HSE06": -1.2}, "d15_pm_per_V": {"r²SCAN+rVV10": -3.9, "r²SCAN": -5.5, "PBEsol": -4.3, "LDA": -2.6, "HSE06": -6.9}, "d24_pm_per_V": {"r²SCAN+rVV10": 7.4, "r²SCAN": 6.9, "PBEsol": 8.2, "LDA": 8.5, "HSE06": 5.5}, "d33f_pm_per_V": {"r²SCAN+rVV10": -4.64, "r²SCAN": -4.48, "PBEsol": -4.58, "LDA": -4.73, "HSE06": -4.65}, "C11_C22_C33_GPa": {"r²SCAN+rVV10": [325, 367, 368], "r²SCAN": [291, 363, 367], "PBEsol": [311, 351, 354], "LDA": [358, 373, 368], "HSE06": [271, 364, 368]}, "C23_C13_C12_GPa": {"r²SCAN+rVV10": [120, 96, 124], "r²SCAN": [118, 84, 111], "PBEsol": [117, 96, 120], "LDA": [127, 115, 142], "HSE06": [115, 73, 103]}, "C44_C55_C66_GPa": {"r²SCAN+rVV10": [87, 77, 116], "r²SCAN": [84, 68, 109], "PBEsol": [81, 72, 109], "LDA": [87, 83, 120], "HSE06": [85, 63, 107]}, "Hill_bulk_and_shear_moduli_GPa": {"r²SCAN+rVV10": [193, 102], "r²SCAN": [180, 97], "PBEsol": [186, 96], "LDA": [207, 104], "HSE06": [172, 95]}, "gap_eV": {"r²SCAN+rVV10": 2.04, "r²SCAN": 2.08, "PBEsol": 1.77, "LDA": 1.73, "HSE06": 3.29}, "lattice_constants_A": {"r²SCAN+rVV10": [5.275, 5.055, 5.076], "r²SCAN": [5.297, 5.068, 5.092], "PBEsol": [5.269, 5.053, 5.073], "LDA": [5.215, 5.01, 5.028], "HSE06": [5.3, 5.07, 5.093]}, "what_explains_them_in_r²SCAN+rVV10": {"volume_per_cation_site_A3": 33.83, "density_g_per_cm3": 9.528, "by_element": {"Y": {"coordination": 6.7, "bond_A": 2.261, "bader_charge_e": 2.25, "mean_born_charge_e": 4.05, "shift_against_O_pm_per_MV_per_cm": 0.96, "shift_against_O_pm_per_percent_of_strain": -1.78}, "Hf": {"coordination": 6.6, "bond_A": 2.128, "bader_charge_e": 2.73, "mean_born_charge_e": 5.23, "shift_against_O_pm_per_MV_per_cm": 0.79, "shift_against_O_pm_per_percent_of_strain": -1.1}, "Mo": {"coordination": 5.2, "bond_A": 1.907, "bader_charge_e": 2.84, "mean_born_charge_e": 6.13, "shift_against_O_pm_per_MV_per_cm": 0.69, "shift_against_O_pm_per_percent_of_strain": -1.18}, "O": {"coordination": 3.2, "bond_A": 2.114, "bader_charge_e": -1.34, "mean_born_charge_e": -2.57}}, "largest_shear_stress_that_the_held_shape_leaves_GPa": 0.6, "anions'_mean_polar_shift_A": 0.266, "effective_polar_frequency_per_cm": 296, "ions'_part_of_the_permittivity_33": {"linear": 19.4, "between fields of ±1 MV/cm": 19.4}, "with_the_ions_clamped": {"e33_C_per_m2": 0.59, "C33_GPa": 440}, "ions'_part_of_e33_C_per_m2": {"linear": -2.26, "between strains of ±0.5%": -2.26}}}, "tetragonal (P4₂/nmc)": {"mean_static_permittivity": {"r²SCAN+rVV10": 29.1, "r²SCAN": 30.7, "PBEsol": 30.7, "LDA": 28.7, "HSE06": 29.2}, "static_permittivity's_principal_values": {"r²SCAN+rVV10": [23.5, 30.1, 33.6], "r²SCAN": [23.4, 32.4, 36.1], "PBEsol": [24.9, 31.9, 35.3], "LDA": [24.4, 29.4, 32.5], "HSE06": [22.7, 30.4, 34.6]}, "mean_optical_permittivity": {"r²SCAN+rVV10": 4.82, "r²SCAN": 4.79, "PBEsol": 5.26, "LDA": 5.3, "HSE06": 4.47}, "Hill_bulk_and_shear_moduli_GPa": {"r²SCAN+rVV10": [216, 77]}, "gap_eV": {"r²SCAN+rVV10": 2.56, "r²SCAN": 2.56, "PBEsol": 2.28, "LDA": 2.29, "HSE06": 3.8}, "lattice_constants_A": {"r²SCAN+rVV10": [5.19, 5.107, 5.083], "r²SCAN": [5.213, 5.118, 5.093], "PBEsol": [5.183, 5.104, 5.079], "LDA": [5.127, 5.062, 5.038], "HSE06": [5.206, 5.116, 5.092]}, "share_of_Hf_and_Zr_with_eight_bonds_of_those_that_vacancies_allow": {"r²SCAN+rVV10": 0.42, "r²SCAN": 0.38, "PBEsol": 0.38, "LDA": 0.42, "HSE06": 0.46}, "what_explains_them_in_r²SCAN+rVV10": {"volume_per_cation_site_A3": 33.68, "density_g_per_cm3": 9.572, "by_element": {"Y": {"coordination": 7.6, "bond_A": 2.305, "bader_charge_e": 2.26, "mean_born_charge_e": 4.0, "shift_against_O_pm_per_MV_per_cm": 0.97}, "Hf": {"coordination": 6.7, "bond_A": 2.141, "bader_charge_e": 2.74, "mean_born_charge_e": 5.3, "shift_against_O_pm_per_MV_per_cm": 1.13}, "Mo": {"coordination": 4.5, "bond_A": 1.833, "bader_charge_e": 2.85, "mean_born_charge_e": 6.08, "shift_against_O_pm_per_MV_per_cm": 0.92}, "O": {"coordination": 3.2, "bond_A": 2.119, "bader_charge_e": -1.34, "mean_born_charge_e": -2.6}}, "largest_shear_stress_that_the_held_shape_leaves_GPa": 1.6, "anions'_mean_tetragonal_shift_along_a_b_c_A": [0.24, 0.08, 0.02], "effective_polar_frequency_per_cm": 256, "ions'_part_of_the_permittivity_33": {"linear": 28.1, "between fields of ±1 MV/cm": 28.2}}}, "monoclinic (P2₁/c)": {"mean_static_permittivity": {"r²SCAN+rVV10": 19.0, "r²SCAN": 19.6, "PBEsol": 20.0, "LDA": 19.0, "HSE06": 19.1}, "static_permittivity's_principal_values": {"r²SCAN+rVV10": [15.1, 20.0, 21.8], "r²SCAN": [15.4, 20.6, 22.7], "PBEsol": [16.0, 21.0, 23.2], "LDA": [15.2, 19.9, 22.0], "HSE06": [15.1, 20.0, 22.3]}, "mean_optical_permittivity": {"r²SCAN+rVV10": 4.79, "r²SCAN": 4.73, "PBEsol": 5.2, "LDA": 5.25, "HSE06": 4.37}, "Hill_bulk_and_shear_moduli_GPa": {"r²SCAN+rVV10": [163, 93]}, "gap_eV": {"r²SCAN+rVV10": 1.97, "r²SCAN": 1.96, "PBEsol": 1.69, "LDA": 1.69, "HSE06": 3.12}, "lattice_constants_A": {"r²SCAN+rVV10": [5.269, 5.118, 5.213], "r²SCAN": [5.321, 5.145, 5.206], "PBEsol": [5.284, 5.126, 5.202], "LDA": [5.22, 5.077, 5.167], "HSE06": [5.339, 5.157, 5.192]}, "what_explains_them_in_r²SCAN+rVV10": {"angles_deg": [90.0, 90.0, 99.1], "volume_per_cation_site_A3": 34.7, "density_g_per_cm3": 9.29, "by_element": {"Y": {"coordination": 6.7, "bond_A": 2.25, "bader_charge_e": 2.24, "mean_born_charge_e": 3.98, "shift_against_O_pm_per_MV_per_cm": 0.52}, "Hf": {"coordination": 6.6, "bond_A": 2.126, "bader_charge_e": 2.72, "mean_born_charge_e": 5.19, "shift_against_O_pm_per_MV_per_cm": 0.55}, "Mo": {"coordination": 5.9, "bond_A": 1.956, "bader_charge_e": 2.85, "mean_born_charge_e": 6.3, "shift_against_O_pm_per_MV_per_cm": 0.55}, "O": {"coordination": 3.3, "bond_A": 2.12, "bader_charge_e": -1.33, "mean_born_charge_e": -2.56}}, "largest_shear_stress_that_the_held_shape_leaves_GPa": 0.7, "effective_polar_frequency_per_cm": 331, "ions'_part_of_the_permittivity_33": {"linear": 15.1, "between fields of ±1 MV/cm": 15.1}}}}, "changes": {"from": "HfO2, stress-free", "the polar phase's mean static permittivity": {"r²SCAN+rVV10": 2.0, "r²SCAN": 2.1, "PBEsol": 2.1, "LDA": 2.0, "HSE06": 2.2, "methods_agree_on_the_sign": "yes"}, "the polar phase's e33, in C/m²": {"r²SCAN+rVV10": -0.27, "r²SCAN": -0.33, "PBEsol": -0.25, "LDA": -0.24, "HSE06": -0.35, "methods_agree_on_the_sign": "yes"}, "the polar phase's d33 with its plane clamped, in pm/V": {"r²SCAN+rVV10": -1.22, "r²SCAN": -1.38, "PBEsol": -1.16, "LDA": -1.09, "HSE06": -1.54, "methods_agree_on_the_sign": "yes"}, "the tetragonal phase's mean static permittivity": {"r²SCAN+rVV10": -50.5, "r²SCAN": -91.4, "PBEsol": -54.7, "LDA": -27.5, "HSE06": -52.1, "methods_agree_on_the_sign": "yes"}, "the monoclinic phase's mean static permittivity": {"r²SCAN+rVV10": 1.7, "r²SCAN": 2.0, "PBEsol": 1.8, "LDA": 1.5, "HSE06": 2.1, "methods_agree_on_the_sign": "yes"}}, "r²SCAN+rVV10_structure_of_the_polar_phase": {"cell_A": [[10.55, 0.0, 0.0], [0.0, 10.109, 0.0], [0.0, 0.0, 10.152]], "fractional_positions": {"Y": "0.9855 0.9946 0.0037; 0.4887 0.4955 0.4935; 0.5124 0.2549 0.2512; 0.2624 0.4920 0.7471", "Hf": "0.9874 0.9905 0.4972; 0.0178 0.7585 0.7501; 0.0124 0.7563 0.2491; 0.9836 0.4917 0.0020; 0.9859 0.4855 0.4999; 0.0203 0.2568 0.7450; 0.0191 0.2566 0.2494; 0.7739 0.9974 0.7452; 0.7660 0.9912 0.2516; 0.7381 0.7578 0.0083; 0.7379 0.7623 0.5011; 0.7662 0.4871 0.2539; 0.7290 0.2555 0.0010; 0.7371 0.2572 0.4987; 0.4769 0.9930 0.9999; 0.4876 0.9982 0.4975; 0.5154 0.7592 0.2481; 0.4855 0.4895 0.0096; 0.5133 0.2585 0.7537; 0.2614 0.9942 0.7506; 0.2653 0.9865 0.2535; 0.2300 0.7591 0.9989; 0.2271 0.7514 0.4934; 0.2647 0.4905 0.2485; 0.2339 0.2635 0.0021; 0.2384 0.2570 0.4998", "Mo": "0.7666 0.4895 0.7535; 0.5101 0.7685 0.7431", "O": "0.8565 0.8503 0.8695; 0.8876 0.8557 0.6223; 0.8652 0.8552 0.3771; 0.8743 0.8466 0.1303; 0.9316 0.5807 0.8118; 0.8083 0.5856 0.5864; 0.9265 0.5919 0.3289; 0.8177 0.5906 0.0737; 0.8513 0.3657 0.8687; 0.8853 0.3569 0.6273; 0.8715 0.3513 0.3753; 0.8839 0.3561 0.1228; 0.9291 0.0988 0.8146; 0.8214 0.0887 0.5691; 0.9369 0.0867 0.3187; 0.8103 0.0973 0.0813; 0.6023 0.8670 0.8684; 0.6373 0.8986 0.6284; 0.6170 0.8869 0.3788; 0.6317 0.8990 0.1211; 0.6986 0.6354 0.8209; 0.5696 0.6753 0.5986; 0.6767 0.6517 0.3363; 0.5726 0.6601 0.0722; 0.6172 0.4019 0.8716; 0.6505 0.3951 0.6385; 0.6333 0.3907 0.3777; 0.6345 0.3976 0.1216; 0.6812 0.1548 0.8212; 0.5687 0.1646 0.5712; 0.6857 0.1470 0.3341; 0.5645 0.1610 0.0537; 0.3614 0.8586 0.8741; 0.3962 0.8579 0.6362; 0.3650 0.8472 0.3820; 0.3839 0.8556 0.1267; 0.4526 0.6229 0.8220; 0.3202 0.6028 0.5676; 0.4304 0.5909 0.2989; 0.3176 0.5923 0.0581; 0.3778 0.3599 0.8796; 0.3859 0.3439 0.6252; 0.3573 0.3598 0.3751; 0.3750 0.3613 0.1228; 0.4328 0.0879 0.8186; 0.3178 0.0826 0.5684; 0.4314 0.0740 0.3239; 0.3179 0.0908 0.0730; 0.1179 0.8966 0.8681; 0.1384 0.8875 0.6226; 0.1129 0.8915 0.3730; 0.1371 0.8862 0.1301; 0.1735 0.6641 0.8285; 0.0621 0.6541 0.5729; 0.1760 0.6557 0.3202; 0.0616 0.6599 0.0708; 0.1060 0.3851 0.8792; 0.1302 0.3872 0.6181; 0.1149 0.3926 0.3737; 0.1311 0.4034 0.1245; 0.1871 0.1622 0.8210; 0.0715 0.1525 0.5738; 0.1847 0.1561 0.3232; 0.0758 0.1702 0.0773"}}, "notes_on_the_results": {"doubts": ["In every method the tetragonal cell has distorted with the cell's own period, and only 38 to 46% of the Hf and Zr that could have eight bonds keep them. That can halve its permittivity."]}, "run_times": ["one phase's search with PET-MAD, and its r²SCAN+rVV10 relaxations in our DFT code, 6 runs (96 atoms): 167 to 1,003 s each on 8 vCPUs (Intel Xeon).", "r²SCAN+rVV10 relaxations and responses to fields and strains, for 3 phases, in our DFT code (96 atoms): 4,517 s on 16 vCPUs (AMD EPYC).", "the phases relaxed again in r²SCAN, in our DFT code, with steps from PET-MAD (96 atoms): 174 s on 8 vCPUs (AMD EPYC).", "r²SCAN relaxations and responses to fields and strains, for 3 phases, in our DFT code (96 atoms): 2,552 s on 16 vCPUs (AMD EPYC).", "the phases relaxed again in PBEsol, in our DFT code, with steps from PET-MAD (96 atoms): 300 s on 8 vCPUs (Intel Xeon).", "PBEsol relaxations and responses to fields and strains, for 3 phases, in our DFT code (96 atoms): 4,734 s on 16 vCPUs (Intel Xeon).", "the phases relaxed again in LDA, in our DFT code, with steps from PET-MAD (96 atoms): 197 s on 8 vCPUs (AMD EPYC).", "LDA relaxations and responses to fields and strains, for 3 phases, in our DFT code (96 atoms): 4,969 s on 16 vCPUs (Intel Xeon).", "HSE06 relaxations and responses to fields and strains, for 3 phases, in our DFT code (96 atoms): 592 s on one H100."]}